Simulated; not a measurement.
{"formula": "BaMn2AsN2", "space_group": "P-1", "property": "band gap", "method": {"name": "HSE06, without phonons or spin–orbit coupling", "program": "dft", "known_error": "In our tests on 44 magnetic insulators of 3d metals, HSE06 missed the measured gap, mostly an edge of absorption, by 0.7 eV on average, and was usually too wide."}, "notes": ["Whether the gap is direct is judged in the zone of the magnetic cell, which is twice as large as the crystal's primitive cell and folds its bands.", "HSE06 can hold up moments and open a false gap in a compound that is really a metal, as many with one d electron or a mixed valence are.", "The remaining notes are on the crystal's structure and ground state.", "A non-collinear magnetic order, of which none was calculated, may be lower.", "r²SCAN can give a metal moments that are too large, or that the real one lacks, and can choose the wrong order."], "caution": "The crystal's structure or ground state is in some doubt; see the notes after the results.", "structure": {"cell": {"a": 5.216, "b": 6.658, "c": 7.314, "alpha": 108.97, "beta": 94.97, "gamma": 98.5}, "sites": [["Ba", "2i", 0.2477, 0.3077, 0.1604], ["Mn", "2i", 0.0655, 0.1369, 0.6766], ["Mn", "2i", 0.4336, 0.8686, 0.3103], ["As", "2i", 0.2318, 0.7971, 0.575], ["N", "2i", 0.1618, 0.8904, 0.1594], ["N", "2i", 0.3607, 0.3142, 0.7829]], "relaxed_in": "r²SCAN", "starting_structure": "a calculated one from the Alexandria database"}, "values": {"band_gap_eV": 0.62, "gap_type": "direct", "least_direct_gap_eV": 0.62}, "ground_state": {"method": "r²SCAN", "program": "dft", "energy_above_hull_meV_per_atom": 187, "band_gap_eV": 0.0, "magnetic_order": "antiferromagnetic"}, "notes_on_the_results": {"notes": ["The structure was relaxed as a metal's, since r²SCAN leaves it no gap.", "The remaining notes are on the crystal's structure and ground state.", "The crystal's relaxation began in space group P2_1/m with 12 atoms in the primitive cell, and didn't keep that symmetry.", "The ground state's bands, in r²SCAN, touch or overlap only slightly, and that functional can close a real gap."]}, "run_times": {"this_property": ["HSE06 single point with band energies, 2 runs (24 atoms, 36 k-points, spin-polarised): 2.5 min (bands at 7 k-points) and 2.5 min (bands at 10 k-points) on 32 vCPUs (AMD EPYC).", "PBEsol+U single point, 6 runs (24 atoms, 8 k-points, spin-polarised): 14 to 25 s each on 4 vCPUs (AMD EPYC), summing to 1.9 min.", "PBEsol+U search for the lowest filling of the orbitals (24 atoms, 8 k-points, spin-polarised, light settings): 61 s on 4 vCPUs (AMD EPYC).", "HSE06 single point (24 atoms, 36 k-points, spin-polarised): 20 min on 32 vCPUs (AMD EPYC).", "Together these used 13 vCPU-hours."]}}